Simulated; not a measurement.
{"formula": "Na2O", "space_group": "Fm-3m", "property": "relaxed structure and ground state", "method": {"name": "AM05", "program": "VASP 6.6.1", "in_general": "The crystal is relaxed with density functional theory in VASP, a plane-wave PAW code, using AM05, a GGA functional, with spin. DFT starts from a learned potential's guess (PET-MAD or PET-OMat) where that lies near the starting structure, and from the starting structure too where the guess goes far. A few collinear magnetic orders are tried wherever a moment survives, and the relaxation keeps the starting symmetry unless such an order lowers it. All this is at 0 K, for perfectly ordered crystals, without zero-point energy, spin–orbit coupling, a Hubbard U or long-range dispersion forces. VASP gives the energies, forces and stresses, and our own optimiser moves the atoms and the cell, with the stress corrected for the finite cutoff."}, "values": {"volume_Å3_per_atom": 14.35, "density_g_per_cm3": 2.39, "band_gap_eV": 1.99, "least_direct_gap_eV": 1.99, "magnetic_order": "none"}, "structure": {"cell": {"a": 5.564}, "sites": [["Na", "8c", 0.25, 0.25, 0.25], ["O", "4a", 0, 0, 0]], "relaxed_in": "AM05", "starting_structure": "a measured one from the Crystallography Open Database", "before_relaxation": {"space_group": "Fm-3m", "cell": {"a": 5.55}, "sites": [["Na", "8c", 0.25, 0.25, 0.25], ["O", "4a", 0, 0, 0]]}}, "measured": ["Measured at an unlisted temperature: a = 5.550 Å (Zintl et al., Zeitschrift für Elektrochemie und angewandte physikalische Chemie 40, 588, 1934; COD 1010876). Cells that old were often given in kX units, and so may be 0.2% too short. The relaxed volume is 0.8% larger."], "notes_on_the_results": {"notes": ["Relaxed Na₂O: space group Fm-3m, 3 atoms in the primitive cell, 14.35 Å³ per atom, 2.39 g/cm³", "Neighbours: Na has 4 O at 2.41 Å [NaO₄ tetrahedron]. O has 8 Na at 2.41 Å [ONa₈ cube]. The shortest Na–Na distance is 2.78 Å.", "Elemental O couldn't be calculated in AM05, so there is no formation energy.", "Magnetism: no moments survive from a start with parallel spins.", "Band gap (AM05): 1.99 eV, direct, at Γ. The valence bands are as high at a point near k = (0.21, 0.21, 0.03), to within 0.01 eV. Here k is in the reciprocal axes of the conventional cell."]}, "run_times": {"this_calculation": ["VASP, AM05 single point, 2 runs (3 atoms): 7 s (5×5×5 k-mesh, spin-polarised, light settings) and 10 s (432 k-points) on 16 vCPUs (Intel Xeon).", "The learned potential PET-OMat, finite-difference Hessian to precondition DFT's relaxation (3 atoms): 12 s on 4 vCPUs (AMD EPYC).", "VASP, AM05 relaxation (3 atoms, 5×5×5 k-mesh, 4 steps): 22 s on 16 vCPUs (AMD EPYC).", "VASP, AM05 single point with band energies (3 atoms, 6×6×6 k-mesh, bands at 78 k-points): 12 s on 16 vCPUs (Intel Xeon).", "Together these used 14 vCPU-minutes."]}}